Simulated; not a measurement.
{"formula": "RaV2F6", "space_group": "P-31m", "property": "effective masses", "method": {"name": "r²SCAN+U without spin–orbit coupling or phonons, as the bare bands' conductivity masses, averaged over each edge's carriers at 300 K", "program": "The DFT code and BoltzTraP2 26.3.1"}, "notes": ["A carrier's mass is the harmonic mean over directions.", "The distance to the next band is the least at one k-point, among the states within 0.1 eV of the edge.", "The moments are held in their order, which a real crystal may have lost at 300 K. Another order, even of nearly the same energy, can halve or double a heavy mass.", "Values are capped at 50 mₑ. A heavier mass is only rough, and the interpolation's noise can make it far too light.", "These masses can depend strongly on the U, and with the same U two codes differed by a quarter in one of our tests. Real carriers in such a crystal may hop as small polarons, which are left out.", "Coordinates of k are in the reciprocal axes of the conventional cell.", "The remaining notes are on the crystal's structure and ground state.", "Nearly all the compounds of Ra from which the hull is built are copies of like elements' compounds, so a missing competing phase is likelier than usual.", "In our tests on five chlorides and bromides, the gap in r²SCAN with a U was up to 1.5 eV too narrow. We have tested no fluoride, whose gap may be several eV too narrow.", "r²SCAN+U can choose the wrong magnetic order, or give one to a crystal that really has none."], "caution": "Some of these results are doubtful; see the notes after them.", "values": {"electron_mass_mₑ": 0.53, "electron_masses_by_direction_mₑ": {"in the ab plane": 0.52, "along c": 0.56}, "electron_density_of_states_mass_mₑ": 0.53, "effective_density_of_conduction_states_at_300_K_per_cm3": 9.6e+18, "conduction_bottom_at": "Γ", "distance_to_the_next_conduction_band_of_its_spin_eV": 1.9, "hole_mass_mₑ": "over 50", "hole_masses_by_direction_mₑ": {"in the ab plane": "over 50", "along c": "over 50"}, "hole_density_of_states_mass_mₑ": "over 50", "valence_top_at": "near k = (0.34, 0.32, 0.4)", "distance_to_the_next_valence_band_of_its_spin_eV": 0.0}, "structure": {"cell": {"a": 5.497, "c": 5.816}, "sites": [["Ra", "1a", 0, 0, 0], ["V", "2d", "1/3", "2/3", 0.5], ["F", "6k", 0.3698, 0, 0.3005]], "relaxed_in": "r²SCAN+U (U = 1 eV on V)", "starting_structure": "a guess, made by putting other elements into another crystal's structure, with its cell estimated from like compounds, by learned potentials and a fit to DFT's volumes"}, "ground_state": {"method": "r²SCAN+U", "program": "dft", "energy_above_hull_meV_per_atom": 29, "magnetic_order": "antiferromagnetic"}, "notes_on_the_results": {"notes": ["Holes, whose edge lies at a point near k = (0.34, 0.32, 0.4): 140 mₑ in the ab plane and 170 along c, with a harmonic mean of 150. Their density-of-states mass, with all bands and valleys, is 54 mₑ. At the edge's own wavevector, the next band of its spin lies 0.07 eV lower. Among the states within 0.1 eV of the edge, that vertical distance falls to zero."], "on_the_method": {"known_error": "We have no test on magnets or on bands as narrow as its holes', whose masses depend strongly on the functional and the U, and whose real carriers often hop as small polarons."}}, "run_times": {"this_property": ["r²SCAN+U single point with band energies, 5 runs (9 atoms, 7×7×7 k-mesh, spin-polarised): from 23 s (bands at 53 k-points) to 79 s (bands at 66 k-points) on 16 vCPUs (Intel Xeon), summing to 4.2 min.", "r²SCAN+U single point with band energies (9 atoms, 7×7×7 k-mesh, bands at 1 k-point, spin-polarised): 63 s on 4 vCPUs (Intel Xeon).", "BoltzTraP2, band interpolation and Boltzmann transport (9 atoms, 8 bands, 134 irreducible k-points): 9 s on 4 vCPUs (AMD EPYC).", "Together these used 72 vCPU-minutes."]}}